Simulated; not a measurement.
{"formula": "BaCoTaO5", "space_group": "C2/c", "property": "band gap and magnetic moments under pressure", "method": {"name": "r²SCAN+U (U = 2.3 eV on Co), from cells of slightly less and more volume with the shape and atoms relaxed, at 0 K", "program": "dft", "known_error": "In our tests of r²SCAN on nine mostly stiff crystals without moments, the gap's dE/d ln V was on average 1.0 eV from the measured one and its dE/dP 7 meV per GPa, though a soft crystal's error per GPa can be many times that, and those tests say nothing of a magnet's slopes."}, "notes": ["The slopes leave out spin–orbit coupling, which can change them.", "The remaining notes are on the crystal's structure and ground state.", "In our tests on oxides, the gap in r²SCAN with a U missed measured ones by 0.5 eV on average, and was about as often too wide as too narrow.", "r²SCAN+U can choose the wrong magnetic order, or give one to a crystal that really has none."], "caution": "Some of these results are doubtful; see the notes after them.", "values": {"gap_slope_with_pressure_meV_per_GPa": -1.0, "gap_slope_with_log_volume_eV": 0.1, "least_direct_gap_slope_with_log_volume_eV": null, "log_moment_slope_with_log_volume": 0.01, "hydrostatic_bulk_modulus_GPa": 101}, "structure": {"cell": {"a": 6.89, "b": 9.598, "c": 7.521, "beta": 111.81}, "sites": [["Ba", "4e", 0, 0.3307, 0.25], ["Co", "4e", 0, 0.6843, 0.25], ["Ta", "4a", 0, 0, 0], ["O", "4e", 0, 0.0562, 0.25], ["O", "8f", 0.0826, 0.1932, 0.5967], ["O", "8f", 0.1994, 0.438, 0.9126]], "relaxed_in": "r²SCAN+U (U = 2.3 eV on Co)", "starting_structure": "a calculated one from the Alexandria database"}, "ground_state": {"method": "r²SCAN+U", "program": "dft", "energy_above_hull_meV_per_atom": 82, "band_gap_eV": 1.41, "band_gap_with_spin_orbit_eV": 1.41, "magnetic_order": "antiferromagnetic"}, "notes_on_the_results": {"notes": ["With 2% less and more volume (steps of 0.02 in ln V), and the shape and atoms relaxed, in the same magnetic order, the pressure changes by +2.11 and −1.93 GPa, which is a bulk modulus of 101 GPa. Each 1% of volume changes a by 0.81%, b by 0.21% and c by 0.31%, and the angles too.", "The r²SCAN+U gap changes by 0 meV when squeezed and by +4 meV when stretched, so dE/d ln V is 0.10 eV and dE/dP is −1.0 meV per GPa. The two sides differ, so that slope is rough.", "The least direct gap changes by +8 meV when squeezed and by −26 meV when stretched. Those make no single slope. The squeezed side alone gives a dE/d ln V of −0.39 eV and the stretched side −1.32, and neither counts as a result.", "The integral of the spin density's size, which is 0.49 μB per atom, changes by −0.02% when squeezed and by +0.01% when stretched, so d ln m/d ln V is 0.01.", "In this method a strain lowers the structure's energy, so it is mechanically unstable, and these results are for it with its symmetry kept.", "A slope of under 1 eV in the volume is within the method's error, so even its sign is unsure."]}, "run_times": {"this_property": ["r²SCAN+U relaxation in a fixed cell, 7 runs (32 atoms, 90 k-points, spin-polarised): from 92 s (3 steps) to 2.9 min (5 steps) on 16 vCPUs (AMD EPYC), summing to 14 min.", "r²SCAN+U single point with band energies, 3 runs (32 atoms, 90 k-points, bands at 31 k-points, spin-polarised): 53 to 63 s each on 16 vCPUs (AMD EPYC), summing to 2.9 min.", "Together these used 4.5 vCPU-hours."]}}